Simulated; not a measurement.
{"formula": "Li2Mn3GeO8", "space_group": "C2/m", "property": "relaxed structure and formation energy", "method": {"name": "r²SCAN+U (U = 1.7 eV on Mn)", "program": "dft", "known_error": "On oxides and halides with a U in our tests, it missed measured formation enthalpies by 0.03 eV per atom and volumes by 1% on average. Its competing phases and elements may have used any of our builds. Put on one zero, their energies agreed within 0.13 meV per atom in nine of ten, but about one magnetic run in fifty ended in another state."}, "notes": ["A learned potential took the relaxation's first steps, and DFT finished it. No distortion of lower symmetry was looked for, except any that an order of spins or orbitals brings, so the crystal may be unstable against one.", "The hull is built from a list of measured and predicted phases of these elements, in the same method. Most of those were relaxed by a learned potential and then loosely by DFT, which in a few left the potential's cell as it was.", "The energies of the metals with a U, and of O₂, F₂ and Cl₂, each have a shift that is fitted to measured formation enthalpies.", "A label such as Mn1 counts that element's sites, in the structure's order.", "The formation energy is relative to bcc Li, Mn's fitted energy, diamond Ge and O₂'s fitted energy.", "Our list of phases has no other structure of this formula, so none was compared.", "In our tests on oxides, the gap in r²SCAN with a U missed measured ones by 0.5 eV on average, and was about as often too wide as too narrow.", "r²SCAN+U can choose the wrong magnetic order, or give one to a crystal that really has none."], "caution": "Some of these results are doubtful; see the notes after them.", "structure": {"cell": {"a": 10.373, "b": 5.732, "c": 5.674, "beta": 122.9}, "sites": [["Li", "4i", 0.3637, 0, 0.615], ["Mn", "2a", 0, 0, 0], ["Mn", "4e", 0.25, 0.25, 0], ["Ge", "2c", 0, 0, 0.5], ["O", "4i", 0.222, 0, 0.1987], ["O", "4i", 0.223, 0, 0.7458], ["O", "8j", 0.0021, 0.2205, 0.2544]], "relaxed_in": "r²SCAN+U (U = 1.7 eV on Mn)", "before_relaxation": {"source": "a guess, made by putting other elements into another crystal's structure, and relaxing or resizing it with learned potentials", "space_group": "C2/m", "cell": {"a": 10.352, "b": 5.726, "c": 5.66, "beta": 122.97}, "sites": [["Li", "4i", 0.3638, 0, 0.6149], ["Mn", "2a", 0, 0, 0], ["Mn", "4e", 0.25, 0.25, 0], ["Ge", "2c", 0, 0, 0.5], ["O", "4i", 0.2208, 0, 0.1983], ["O", "4i", 0.2235, 0, 0.7477], ["O", "8j", 0.0023, 0.221, 0.2544]]}}, "values": {"formation_energy_eV_per_atom": -2.077, "energy_above_hull_meV_per_atom": 3, "band_gap_eV": 0.89, "gap_is_direct": false, "least_direct_gap_eV": 1.23, "density_g_per_cm3": 4.45, "volume_Å3_per_atom": 10.12, "magnetic_order": "ferrimagnetic", "kind_of_order_is_decided_in_this_method": false, "net_moment_μB_per_formula_unit": 3.0, "dimensions_of_bonding": 3, "is_polar": false, "nearest_neighbours_Å": {"Ge–O": 1.89, "Mn–O": 1.91, "Li–O": 1.96}, "neighbours": {"Li": "4 O (1 at 1.96, 2 at 1.98 and 1 at 1.99 Å) [LiO₄ tetrahedron, angles 103 to 112°]", "Mn1": "6 O (4 at 1.91 and 2 at 1.94 Å) [MnO₆ octahedron, angles 83 to 97°]", "Mn2": "6 O (4 at 1.94 and 2 at 2.20 Å) [MnO₆ octahedron, uneven bonds, angles 79 to 101°]", "Ge": "6 O (4 at 1.89 and 2 at 1.95 Å) [GeO₆ octahedron, angles 84 to 96°]", "O1": "3 Mn at 1.94 Å and 1 Li at 1.99 Å", "O2": "2 Mn at 1.94 Å, 1 Ge at 1.95 Å and 1 Li at 1.96 Å", "O3": "1 Ge at 1.89 Å, 2 Mn at 1.91 and 2.20 Å and 1 Li at 1.98 Å"}, "shortest_distances_of_other_pairs_Å": {"Mn–Ge": 2.84, "Mn–Mn": 2.87, "Li–Mn": 3.32, "Li–Ge": 3.41, "Li–Li": 3.48}, "lowest_mixture_of_other_formulas": [{"formula": "LiMnGeO4", "space_group": "Imma", "share_of_atoms": 0.44, "formation_energy_eV_per_atom": -2.086, "structure_is_by_analogy": true}, {"formula": "Li5Mn7O16", "space_group": "Pnnm", "share_of_atoms": 0.32, "formation_energy_eV_per_atom": -2.078, "structure_is_from": "the Materials Project"}, {"formula": "Mn7GeO12", "space_group": "I4_1/acd", "share_of_atoms": 0.171, "formation_energy_eV_per_atom": -2.026, "structure_is_from": "the Materials Project"}, {"formula": "Li2MnO3", "space_group": "C2/m", "share_of_atoms": 0.069, "formation_energy_eV_per_atom": -2.198, "structure_is_from": "the Materials Project"}], "energy_above_that_mixture_meV_per_atom": 3}, "notes_on_the_results": {"notes": ["Through its 4 O, Li shares corners with 9 Mn and 3 Ge. Through its 6 O, each Mn shares edges with 4 Mn and 2 Ge, and corners with 6 Li. Through its 6 O, Ge shares edges with 6 Mn, and corners with 6 Li.", "The relaxed crystal is itself among the listed phases, one built by analogy with a form of Li₂Mn₃SnO₈.", "The magnetic order is undecided, since the lowest states are too close to rank with confidence.", "The gap depends on the order: in r²SCAN+U and on the same k-points, another state, with opposed spins and no net moment, has a gap that is 0.35 eV wider.", "In its magnetic order, a distortion strains the crystal by up to 0.4%, which is averaged out in the structure that is given.", "Occupations of the d shells' natural orbitals, out of 1 for each spin, with U = 1.7 eV on Mn: Mn1, majority 1.00, 0.99 × 2, 0.51, 0.49 and minority 0.34, 0.31, 0.13, 0.11, 0.09; Mn2, majority 1.00 × 2, 0.99, 0.98, 0.46 and minority 0.25, 0.17, 0.09, 0.06, 0.05.", "The electrons with a U may settle in several states, and this is the lowest that a search found in this cell.", "The band gap is indirect, from a point near k = (0.37, 0.37, −0.03) to the zone-boundary point k = (0.5, 0.5, −0.5). Both edges of the gap belong to the majority spin. The least direct gap within one spin lies at the zone-boundary point k = (0.5, 0.5, −0.5). Here k is in the reciprocal axes of the conventional cell."]}, "run_times": {"relaxation_and_ground_state": ["The learned potential PET-OMat, first guess at the structure, which DFT may not use (14 atoms): 7 s on 4 vCPUs (Intel Xeon).", "r²SCAN+U single point, 7 runs (14 atoms, spin-polarised): from 13 s (48 k-points, light settings) to 26 s (128 k-points, light settings) on 4 vCPUs (Intel Xeon), summing to 2.5 min.", "r²SCAN+U single point, 13 runs (spin-polarised): from 7 s (14 atoms, 5×5×5 k-mesh, light settings) to 83 s (28 atoms, 160 k-points) on 16 vCPUs (Intel Xeon), summing to 4.9 min.", "r²SCAN+U search for the lowest filling of the orbitals, 2 runs (14 atoms, spin-polarised, light settings): 22 s (3×3×3 k-mesh) and 44 s (16 k-points) on 4 vCPUs (Intel Xeon).", "r²SCAN+U relaxation, 4 runs (spin-polarised): from 13 s (14 atoms, 5×5×5 k-mesh, 2 steps) to 49 s (28 atoms, 32 k-points, 8 steps) on 16 vCPUs (Intel Xeon), summing to 98 s.", "r²SCAN+U single point with band energies, 2 runs (14 atoms, 320 k-points, spin-polarised): 37 s (bands at 22 k-points) and 70 s (bands at 487 k-points) on 16 vCPUs (Intel Xeon).", "Together these used 2.5 vCPU-hours."]}}